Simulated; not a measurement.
{"formula": "Li2O2", "space_group": "C2/m", "property": "electronic permittivity and Born charges", "method": {"name": "HSE06 perturbation theory, with the ions held, on the structure from r²SCAN", "program": "dft", "known_error": "In our tests of HSE06 on 19 crystals without moments, the electronic permittivity was typically 2% from the measured one, and at worst 35% too low."}, "notes": ["The indices and the reflectance, at normal incidence, hold well below the gap and above the vibrations, and the polarisability is by Clausius and Mossotti's relation. A single permittivity is a mean over directions, and the single index and the reflectance follow from the mean electronic permittivity. The principal indices are listed lowest first, and the birefringence is their spread.", "Tensors have x along a and y in the plane of a and b, and a Born tensor is that of the atom at its site's listed position, with a row for each direction of the field.", "The structure's stability wasn't tested in HSE06.", "The remaining notes are on the crystal's structure and ground state.", "The gap in r²SCAN is typically 20 to 30% too narrow, by our tests."], "caution": "The crystal's structure or ground state is in some doubt; see the notes after the results.", "structure": {"cell": {"a": 5.631, "b": 3.473, "c": 3.885, "beta": 112.48}, "sites": [["Li", "4i", 0.2167, 0, 0.2509], ["O", "4i", 0.1133, 0, 0.6837]], "relaxed_in": "r²SCAN", "starting_structure": "a calculated one from the Alexandria database"}, "values": {"electronic_permittivity": 2.54, "refractive_index": 1.59, "principal_refractive_indices": [1.491, 1.527, 1.748], "birefringence": 0.257, "reflectance_below_the_gap": 0.052, "electronic_polarisability_Å3_per_formula_unit": 2.84, "electronic_permittivity_tensor": [[2.44, 0, 0.25], [0, 2.22, 0], [0.25, 0, 2.95]], "born_charges_e": [{"site": "Li", "mean": 1.01, "tensor": [[1.01, 0, -0.06], [0, 0.93, 0], [-0.09, 0, 1.09]]}, {"site": "O", "mean": -1.01, "tensor": [[-1.01, 0, 0.06], [0, -0.93, 0], [0.09, 0, -1.09]]}]}, "ground_state": {"method": "r²SCAN", "program": "dft", "energy_above_hull_meV_per_atom": 22, "magnetic_order": "none"}, "notes_on_the_results": {"notes": ["The remaining notes are on the crystal's structure and ground state.", "The crystal lies 22 meV per atom above another structure of this formula, one from the Materials Project in space group P6_3/mmc."]}, "run_times": {"this_property": ["HSE06 single point (4 atoms, 75 k-points): 4 s on 16 vCPUs (AMD EPYC).", "HSE06 DFPT permittivity and Born charges with their ground state (4 atoms, 75 k-points, further k-points of its own for the field's response): 15 s on 16 vCPUs (AMD EPYC).", "Together these used 5.1 vCPU-minutes."]}}